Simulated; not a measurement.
{"formula": "La2Co2GeSi", "space_group": "P4mm", "property": "magnetic moments under pressure", "method": {"name": "r²SCAN, from cells of slightly less and more volume with the shape and atoms relaxed, at 0 K", "program": "dft", "known_error": "In our tests of r²SCAN on three strongly magnetic metals, the net moment's fall with pressure was within 12% of the measured one in two of them, but three times too small in YFe₂, and in 29 crystals whose d ln m/d ln V was 1 or more, another meta-GGA found no magnetic order in half, and typically differed by a factor of two in the rest."}, "notes": ["The remaining notes are on the crystal's structure and ground state.", "r²SCAN puts the magnetic metals Cr, Fe and Co too low in energy beside many of their compounds, so one that has been made can seem unstable, most of all where that element is among its competing phases.", "r²SCAN can give a metal moments that are too large, or that the real one lacks, and can choose the wrong order."], "caution": "The crystal's structure or ground state is in some doubt; see the notes after the results.", "values": {"log_moment_slope_with_log_volume": 0.57, "hydrostatic_bulk_modulus_GPa": 53.0}, "structure": {"cell": {"a": 4.154, "c": 7.119}, "sites": [["La", "1a", 0, 0, 0], ["La", "1b", 0.5, 0.5, 0.3881], ["Co", "2c", 0.5, 0, 0.6992], ["Ge", "1a", 0, 0, 0.5211], ["Si", "1b", 0.5, 0.5, 0.8579]], "relaxed_in": "r²SCAN", "starting_structure": "a calculated one from the Open Quantum Materials Database"}, "ground_state": {"method": "r²SCAN", "program": "dft", "energy_above_hull_meV_per_atom": 56, "magnetic_order": "antiferromagnetic"}, "notes_on_the_results": {"notes": ["With 2% less and more volume (steps of 0.02 in ln V), and the shape and atoms relaxed, in the same magnetic order, the pressure changes by +1.17 and −0.95 GPa, which is a bulk modulus of 53.0 GPa. Each 1% of volume changes a by 0.15% and c by 0.71%.", "The integral of the spin density's size, which is 0.44 μB per atom, changes by −1.14% when squeezed and by +1.13% when stretched, so d ln m/d ln V is 0.57.", "The remaining notes are on the crystal's structure and ground state.", "In its magnetic order, a distortion strains the crystal by up to 1.0%, which is averaged out in the structure that is given."]}, "run_times": {"this_property": ["r²SCAN relaxation in a fixed cell, 8 runs (12 atoms, 360 k-points, spin-polarised): from 31 s (1 step) to 78 s (4 steps) on 16 vCPUs (AMD EPYC), summing to 6.7 min."]}}